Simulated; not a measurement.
{"formula": "Mn4AuAlC2", "space_group": "P-6m2", "property": "relaxed structure and formation energy", "method": {"name": "r²SCAN", "program": "dft", "known_error": "On magnetic metals in our tests, it missed measured formation enthalpies by 0.08 eV per atom and volumes by 2% on average. Its competing phases and elements may have used any of our builds. Put on one zero, their energies agreed within 0.13 meV per atom in nine of ten, but about one magnetic run in fifty ended in another state."}, "notes": ["A learned potential took the relaxation's first steps, and DFT finished it. No distortion of lower symmetry was looked for, except any that an order of spins or orbitals brings, so the crystal may be unstable against one.", "The values with spin–orbit coupling rest on a further run, with no atom moved and the spins started along c. All the others leave it out.", "The hull is built from a list of measured and predicted phases of these elements, in the same method. Most of those were relaxed by a learned potential and then loosely by DFT, which in a few left the potential's cell as it was.", "In our tests the cohesive energies of 22 transition metals missed by 0.4 eV per atom on average, and a compound carries its elements' errors in proportion.", "The states at the Fermi level are averaged over about 0.1 eV.", "A label such as Mn1 counts that element's sites, in the structure's order.", "Our list of phases has no other structure of this formula, so none was compared.", "r²SCAN can give a metal moments that are too large, or that the real one lacks, and can choose the wrong order."], "structure": {"cell": {"a": 2.907, "c": 12.906}, "sites": [["Mn", "2g", 0, 0, 0.3376], ["Mn", "2h", "1/3", "2/3", 0.1723], ["Au", "1a", 0, 0, 0], ["Al", "1d", "1/3", "2/3", 0.5], ["C", "2i", "2/3", "1/3", 0.2549]], "relaxed_in": "r²SCAN", "before_relaxation": {"source": "a calculated one from the Open Quantum Materials Database", "space_group": "P-6m2", "cell": {"a": 2.895, "c": 12.771}, "sites": [["Mn", "2g", 0, 0, 0.3407], ["Mn", "2h", "1/3", "2/3", 0.1768], ["Au", "1a", 0, 0, 0], ["Al", "1d", "1/3", "2/3", 0.5], ["C", "2i", "2/3", "1/3", 0.2571]]}}, "values": {"formation_energy_eV_per_atom": -0.155, "energy_above_hull_meV_per_atom": 76, "cohesive_energy_eV_per_atom": 4.55, "band_gap_eV": 0.0, "states_at_fermi_level_per_eV_per_atom": 0.16, "unenhanced_sommerfeld_coefficient_mJ_per_K2_per_mol_of_atoms": 0.38, "density_g_per_cm3": 8.22, "volume_Å3_per_atom": 11.8, "magnetic_order": "antiferromagnetic", "kind_of_order_is_decided_in_this_method": true, "net_moment_μB_per_formula_unit": 0.0, "formation_energy_with_spin_orbit_eV_per_atom": -0.159, "band_gap_with_spin_orbit_eV": 0.0, "states_at_fermi_level_with_spin_orbit_per_eV_per_atom": 0.17, "dimensions_of_bonding": 3, "is_polar": false, "nearest_neighbours_Å": {"Mn–C": 1.99, "Mn–Al": 2.68, "Mn–Au": 2.79}, "neighbours": {"Mn1": "3 C at 1.99 Å, 3 Al at 2.68 Å and 9 Mn (3 at 2.71 and 6 at 2.91 Å)", "Mn2": "3 C at 1.99 Å, 9 Mn (3 at 2.71 and 6 at 2.91 Å) and 3 Au at 2.79 Å", "Au": "6 Mn at 2.79 Å and 6 Au at 2.91 Å [anticuboctahedron]", "Al": "6 Mn at 2.68 Å and 6 Al at 2.91 Å [anticuboctahedron]", "C": "6 Mn at 1.99 Å [CMn₆ octahedron, angles 86 to 94°]"}, "lowest_mixture_of_other_formulas": [{"formula": "Mn2AlC", "space_group": "P6_3/mmc", "share_of_atoms": 0.5, "formation_energy_eV_per_atom": -0.203, "structure_is_by_analogy": true}, {"formula": "Mn2Au", "space_group": "I4/mmm", "share_of_atoms": 0.375, "formation_energy_eV_per_atom": -0.344, "structure_is_from": "the Materials Project"}, {"formula": "C", "share_of_atoms": 0.125}], "energy_above_that_mixture_meV_per_atom": 76}, "notes_on_the_results": {"notes": ["Through its 3 C, each Mn shares edges with 3 Mn, and corners with 9 Mn (Mn–C–Mn 94 to 180°). That count leaves out Au and Al.", "The formation energy is relative to antiferromagnetic δ-Mn (lower in r²SCAN than its usual form), fcc Au, fcc Al and graphite.", "It has no gap, as the valence and conduction bands overlap, by at least 0.39 eV.", "With spin–orbit coupling it has no gap, as the valence and conduction bands overlap by at least 0.38 eV. Without it there is none, as they overlap by at least 0.39 eV. The two overlaps come from different k-points, so a change in them needn't all be the coupling's."]}, "run_times": {"relaxation_and_ground_state": ["The learned potential PET-OMat, first guess at the structure, which DFT may not use (8 atoms): 10 s on 4 vCPUs (AMD EPYC).", "r²SCAN single point, 17 runs: from 7 s (8 atoms, 432 k-points, light settings) to 34 s (8 atoms, 1,156 k-points, spin-polarised) on 4 vCPUs (AMD EPYC), summing to 5.2 min.", "r²SCAN single point, 11 runs (spin-polarised): from 10 s (16 atoms, 288 k-points, light settings) to 22 s (16 atoms, 216 k-points, light settings) on 16 vCPUs (AMD EPYC), summing to 2.8 min.", "r²SCAN relaxation, 7 runs (spin-polarised): from 10 s (8 atoms, 507 k-points, 6 steps) to 44 s (16 atoms, 180 k-points, 8 steps) on 16 vCPUs (AMD EPYC), summing to 2.3 min.", "r²SCAN single point with band energies, 4 runs (8 atoms, 1,156 k-points, spin-polarised): from 13 s (bands at 15 k-points) to 32 s (bands at 934 k-points) on 16 vCPUs (AMD EPYC), summing to 81 s.", "r²SCAN single point with density of states (8 atoms, 300 k-points, 2,400-point k-mesh for the density of states, spin-polarised): 14 s on 16 vCPUs (AMD EPYC).", "r²SCAN+SOC single point with density of states (8 atoms, 300 k-points, 2,400-point k-mesh for the density of states): 17 s on 16 vCPUs (AMD EPYC).", "r²SCAN+SOC single point with band energies (8 atoms, 300 k-points, bands at 11 k-points): 12 s on 16 vCPUs (AMD EPYC).", "Together these used 2.3 vCPU-hours."]}}